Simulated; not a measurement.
{"formula": "Sr2Zn15Ga2", "space_group": "R-3m", "property": "Bader charges", "method": {"name": "r²SCAN, with Bader's analysis of the density", "program": "our DFT code", "known_error": "In our tests on over 100 crystals, our DFT code's and VASP's mean charges of an element differed by 0.01 e in the median, and by about 0.3 e at most, in perchlorates, where our DFT code's match a calculation with all the electrons."}, "notes": ["Sites are numbered by element in the order of the structure's list, and are given only where an element's atoms differ by 0.05 e or more.", "A Bader charge is not an oxidation state: in a salt it's usually smaller, and in an alloy it also counts how the atoms share the space.", "Our own script averages the atoms' charges, and gives any maximum of the density on a bond between two like atoms of a non-metal or metalloid to those atoms.", "Electrons between the atoms, as in an electride, count as an atom's unless the density has a maximum there."], "structure": {"cell": {"a": 9.132, "c": 13.144}, "sites": [["Sr", "6c", 0, 0, 0.3376], ["Zn", "9d", 0.5, 0, 0.5], ["Zn", "18f", 0.2962, 0, 0], ["Zn", "18h", 0.1639, 0.8361, 0.4911], ["Ga", "6c", 0, 0, 0.0977]], "relaxed_in": "r²SCAN", "starting_structure": "a calculated one from the Alexandria database"}, "values": {"mean_charges_e": {"Sr": 1.29, "Zn": -0.14, "Ga": -0.22}, "charges_of_unlike_sites_e": {"Zn1": -0.09, "Zn2": -0.14, "Zn3": -0.18}, "mean_basin_volumes_Å3": {"Sr": 18.1, "Zn": 16.3, "Ga": 18.0}}, "ground_state": {"method": "r²SCAN", "program": "our DFT code", "energy_above_hull_meV_per_atom": 67, "magnetic_order": "none"}, "run_times": {"this_property": ["Our DFT code, r²SCAN single point with Bader charges (19 atoms, 400 k-points): 13 s on 16 vCPUs (AMD EPYC)."]}}